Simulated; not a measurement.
{"formula": "La5Ir2O12", "space_group": "C2/m", "property": "orbital make-up of the electronic states", "method": {"name": "r²SCAN, with Löwdin's projections of the states", "program": "our DFT code", "known_error": "In our tests on 61 crystals, our DFT code and VASP agreed within 0.05 eV on a centre and 1 point on a share nine times in ten, but another choice of orbitals often changes a share by 10 to 60% of itself, and typically moves a centre by 0.1 eV, or by 0.3 for an early metal's d and 0.7 for a metal's p."}, "notes": ["Our DFT code projects the states on free atoms' orbitals, made orthogonal by Löwdin's method, and our own script averages over energy, so counts and shares are approximate.", "A shell's centre is the mean energy of the middle 80% of its filled states, over all its element's atoms, and its marks are the means around their 10% and 90% points. Its count includes its share of the bonds, so a formally empty shell has one too.", "What a shell has below the lowest energy that is counted, as in the 2s bands of N, O and F, is left out, so its count can be short.", "Energies are from the valence-band top, and states are counted down to −12 eV. A shell may have gaps between its marks, so its centre is a mean and needn't be a level. Weight in a distant band can pull a mark far out, and the centre too.", "The shares of the highest filled and the lowest empty state are means over any states that are degenerate with them. Those within 0.3 eV can differ, since a flatter band nearby can outweigh that state.", "The rest of the states lies in shells that aren't named, such as most elements' outer s, or in no orbital, as between the atoms. Most metals' empty p shells aren't projected on, so their neighbours' counts and shares take in part of that weight.", "The d shell of La is wide enough to take in part of the neighbours' states, so its weight in the filled states can be too high.", "The f shell of La is empty in the free atom, so its count is mixed in from other states, and its weight in the filled states depends much on the projection.", "These states are calculated without spin–orbit coupling, which would split Ir 5d.", "The remaining notes are on the crystal's structure and ground state.", "The magnetic orders were compared without spin–orbit coupling, which is strong on Ir, and can change which is lowest.", "r²SCAN can choose the wrong magnetic order, or give one to a crystal that really has none."], "caution": "The crystal's structure or ground state is in some doubt; see the notes after the results.", "structure": {"cell": {"a": 12.89, "b": 6.2, "c": 7.67, "beta": 107.08}, "sites": [["La", "2a", 0, 0, 0], ["La", "4i", 0.3055, 0, 0.6646], ["La", "4i", 0.3069, 0, 0.1424], ["Ir", "4h", 0, 0.2464, 0.5], ["O", "4i", -0.0002, 0, 0.3353], ["O", "4i", 0.4989, 0, 0.6676], ["O", "8j", 0.1537, 0.2476, 0.0776], ["O", "8j", 0.159, 0.2627, 0.5792]], "relaxed_in": "r²SCAN", "starting_structure": "a calculated one from the Alexandria database"}, "values": {"filled_shells": {"La 5d": {"electrons_per_atom": 1.1, "centre_eV": -3.41, "lower_mark_eV": -5.8, "upper_mark_eV": -2.0}, "La 4f": {"electrons_per_atom": 0.2, "centre_eV": -2.51, "lower_mark_eV": -4.5, "upper_mark_eV": -1.4}, "Ir 5d": {"electrons_per_atom": 6.5, "centre_eV": -3.96, "lower_mark_eV": -7.1, "upper_mark_eV": -0.6}, "O 2p": {"electrons_per_atom": 4.8, "centre_eV": -3.39, "lower_mark_eV": -6.3, "upper_mark_eV": -1.7}}, "shares_within_0.3_eV_of_the_valence_band_top_percent": {"Ir 5d": 55, "O 2p": 37, "La 5d": 5, "La 4f": 2, "the rest": 2}, "shares_within_0.3_eV_of_the_conduction_band_bottom_percent": {"Ir 5d": 55, "O 2p": 37, "La 5d": 4, "La 4f": 1, "the rest": 3}, "shares_of_the_highest_filled_state_percent": {"Ir 5d": 54, "O 2p": 38, "La 5d": 4, "La 4f": 2, "the rest": 2}, "shares_of_the_lowest_empty_state_percent": {"Ir 5d": 57, "O 2p": 36, "La 5d": 3, "La 4f": 2, "the rest": 3}}, "ground_state": {"method": "r²SCAN", "program": "our DFT code", "energy_above_hull_meV_per_atom": 0, "magnetic_order": "antiferromagnetic"}, "notes_on_the_results": {"notes": ["The remaining notes are on the crystal's structure and ground state.", "The ground state's band edges weren't searched for again with spin–orbit coupling, so its gap with that may be too wide.", "Without a U, the gap in r²SCAN of a compound with moments on an open d shell can be several times too narrow."]}, "run_times": {"this_property": ["Our DFT code, r²SCAN single point with density of states (38 atoms, 60 k-points, 336-point k-mesh for the density of states, spin-polarised): 3.8 min on 16 vCPUs (AMD EPYC)."]}}